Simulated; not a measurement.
{"formula": "Rh2TiSb", "space_group": "I4/mmm", "property": "relaxed structure and formation energy", "method": {"name": "r²SCAN", "program": "dft", "known_error": "On compounds other than oxides and halides in our tests, it missed measured formation enthalpies by 0.06 eV per atom and volumes by 1.6% on average. Its competing phases and elements may have used any of our builds. Put on one zero, their energies agreed within 0.13 meV per atom in nine of ten, but about one magnetic run in fifty ended in another state."}, "notes": ["A learned potential took the relaxation's first steps, and DFT finished it. No distortion of lower symmetry was looked for, except any that an order of spins or orbitals brings, so the crystal may be unstable against one.", "The values with spin–orbit coupling rest on a further run, with no atom moved and the spins started along c. All the others leave it out.", "The hull is built from a list of measured and predicted phases of these elements, in the same method. Most of those were relaxed by a learned potential and then loosely by DFT, which in a few left the potential's cell as it was.", "In our tests the cohesive energies of 22 transition metals missed by 0.4 eV per atom on average, and a compound carries its elements' errors in proportion.", "The states at the Fermi level are averaged over about 0.1 eV.", "Our list of phases has no other structure of this formula, so none was compared."], "caution": "Some of these results are doubtful; see the notes after them.", "values": {"formation_energy_eV_per_atom": -0.692, "energy_above_hull_meV_per_atom": 122, "cohesive_energy_eV_per_atom": 5.22, "band_gap_eV": 0.0, "states_at_fermi_level_per_eV_per_atom": 0.5, "unenhanced_sommerfeld_coefficient_mJ_per_K2_per_mol_of_atoms": 1.18, "density_g_per_cm3": 10.01, "volume_Å3_per_atom": 15.57, "magnetic_order": "antiferromagnetic", "kind_of_order_is_decided_in_this_method": false, "net_moment_μB_per_formula_unit": 0.0, "formation_energy_with_spin_orbit_eV_per_atom": -0.685, "band_gap_with_spin_orbit_eV": 0.0, "states_at_fermi_level_with_spin_orbit_per_eV_per_atom": 0.52, "dimensions_of_bonding": 3, "is_polar": false, "nearest_neighbours_Å": {"Rh–Sb": 2.78, "Rh–Ti": 2.78}, "neighbours": {"Rh": "4 Ti at 2.78 Å, 4 Sb at 2.78 Å and 4 Rh at 2.86 Å [cuboctahedron]", "Ti": "8 Rh at 2.78 Å and 4 Sb at 2.86 Å [cuboctahedron]", "Sb": "8 Rh at 2.78 Å and 4 Ti at 2.86 Å [cuboctahedron]"}, "lowest_mixture_of_other_formulas": [{"formula": "Ti2Rh5Sb", "space_group": "Pbam", "share_of_atoms": 0.5, "formation_energy_eV_per_atom": -0.791, "structure_is_from": "Alexandria"}, {"formula": "TiRhSb", "space_group": "F-43m", "share_of_atoms": 0.375, "formation_energy_eV_per_atom": -0.941, "structure_is_by_analogy": true}, {"formula": "RhSb", "space_group": "Pnma", "share_of_atoms": 0.125, "formation_energy_eV_per_atom": -0.524, "structure_is_from": "the Materials Project"}], "energy_above_that_mixture_meV_per_atom": 122}, "structure": {"cell": {"a": 4.04, "c": 7.632}, "sites": [["Rh", "4d", 0, 0.5, 0.25], ["Ti", "2a", 0, 0, 0], ["Sb", "2b", 0, 0, 0.5]], "relaxed_in": "r²SCAN", "before_relaxation": {"source": "a calculated one from the Alexandria database", "space_group": "I4/mmm", "cell": {"a": 4.058, "c": 7.72}, "sites": [["Rh", "4d", 0, 0.5, 0.25], ["Ti", "2a", 0, 0, 0], ["Sb", "2b", 0, 0, 0.5]]}}, "notes_on_the_results": {"notes": ["The formation energy is relative to fcc Rh, ω-Ti (lower in r²SCAN than its usual form) and rhombohedral Sb.", "The magnetic order is undecided, since the lowest states are too close to rank with confidence. Only some starts reach its moments, and DFT often gives such a metal moments that the real one lacks, so this one's may not be real."]}, "run_times": {"relaxation_and_ground_state": ["The learned potential PET-MAD, first guess at the structure, which DFT may not use (4 atoms): 14 s on 4 vCPUs (AMD EPYC).", "r²SCAN single point, 8 runs: from 6 s (4 atoms, 128 k-points, spin-polarised) to 34 s (8 atoms, 288 k-points, spin-polarised, light settings) on 4 vCPUs, summing to 1.9 min.", "r²SCAN single point (8 atoms, 1,728 k-points, spin-polarised): 39 s on 16 vCPUs (Intel Xeon).", "r²SCAN relaxation, 2 runs (4 atoms, 600 k-points, spin-polarised, 7 steps): 33 s each on 4 vCPUs (Intel Xeon).", "r²SCAN relaxation, 2 runs (4 steps): 13 s (4 atoms, 3,456 k-points) and 73 s (8 atoms, 1,728 k-points, spin-polarised) on 16 vCPUs (Intel Xeon).", "r²SCAN single point with band energies (8 atoms, 1,728 k-points, bands at 505 k-points, spin-polarised): 93 s on 16 vCPUs (Intel Xeon).", "r²SCAN single point with density of states (8 atoms, 189 k-points, 1,512-point k-mesh for the density of states, spin-polarised): 28 s on 16 vCPUs (Intel Xeon).", "r²SCAN+SOC single point with density of states (8 atoms, 189 k-points, 1,512-point k-mesh for the density of states): 43 s on 16 vCPUs (AMD EPYC).", "Together these used 90 vCPU-minutes."]}}